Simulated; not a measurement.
{"formula": "SnGeSi2", "space_group": "I-42d", "property": "effective masses", "method": {"name": "r²SCAN without spin–orbit coupling or phonons, as the bare bands' conductivity masses, averaged over each edge's carriers at 300 K", "program": "The DFT code and BoltzTraP2 26.3.1", "known_error": "In our tests against HSE06 with spin–orbit coupling, r²SCAN's mean masses were 8% off for the electrons of 12 semiconductors and 13% off for the holes of nine, which were mostly too light."}, "notes": ["A carrier's mass is the harmonic mean over directions.", "The distance to the next band is the least at one k-point, among the states within 0.1 eV of the edge.", "Spin–orbit coupling on its heavy atoms can change the masses markedly.", "Coordinates of k are in the reciprocal axes of the conventional cell."], "values": {"electron_mass_mₑ": 0.28, "electron_masses_by_direction_mₑ": {"in the ab plane": 0.21, "along c": 0.72}, "electron_density_of_states_mass_mₑ": 0.56, "effective_density_of_conduction_states_at_300_K_per_cm3": 1.1e+19, "conduction_bottom_at": "near k = (0, 0, 0.36)", "distance_to_the_next_conduction_band_eV": 0.2, "hole_mass_mₑ": 0.26, "hole_masses_by_direction_mₑ": {"in the ab plane": 0.27, "along c": 0.26}, "hole_density_of_states_mass_mₑ": 0.76, "effective_density_of_valence_states_at_300_K_per_cm3": 1.7e+19, "valence_top_at": "Γ", "distance_to_the_next_valence_band_eV": 0.0}, "structure": {"cell": {"a": 5.788, "c": 11.509}, "sites": [["Sn", "4a", 0, 0, 0], ["Ge", "4b", 0, 0, 0.5], ["Si", "8d", 0.2765, 0.25, 0.125]], "relaxed_in": "r²SCAN", "starting_structure": "a calculated one from the Alexandria database"}, "ground_state": {"method": "r²SCAN", "program": "dft", "energy_above_hull_meV_per_atom": 99, "magnetic_order": "none"}, "notes_on_the_results": {"notes": ["The remaining notes are on the crystal's structure and ground state.", "At its size, the gap in r²SCAN is typically 20 to 40% too narrow, by our tests, and can be under half the real one."]}, "run_times": {"this_property": ["r²SCAN single point with band energies, 3 runs (8 atoms, 147 k-points): from 7 s (bands at 1 k-point) to 23 s (bands at 131 k-points) on 4 vCPUs (AMD EPYC), summing to 40 s.", "r²SCAN single point with band energies, 4 runs (8 atoms, 147 k-points): from 12 s to 39 s (both of those: bands at 320 k-points) on 16 vCPUs, summing to 78 s.", "BoltzTraP2, band interpolation and Boltzmann transport (8 atoms, 9 bands, 624 irreducible k-points): 15 s on 4 vCPUs (Intel Xeon).", "Together these used 24 vCPU-minutes."]}}